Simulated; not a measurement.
{"series": "H that leaves one passivated site, to end on a nearby anion (at H110, a dangling bond on Si, backed by three Si) in a stack of SiO₂ on strained Si₀.₇₅Ge₀.₂₅(001), by the charge", "what_changes": "the charge", "about": "These values are gathered from the members' own records, and the series may have further members that aren't given here. A pair of members is compared in the methods that have both. The methods disagree on it if two put it in opposite orders, each by more than any stated margin, and it's otherwise too close to tell if one is within that margin. Signs are counted likewise. A percentage is null where the mean size is within the margin. Agreement between methods doesn't show that they're right.", "quantities": [{"quantity": "the reverse barrier, in eV", "methods_and_checks": [{"for": ["no added charge"], "about": "Plane-wave PAW DFT, with waves that fade out about a cutoff of 510 eV and end at 561, the one k-point (¼, ¼, ¼) and 0.01 eV of Gaussian smearing. A learned potential proposed each route, and r²SCAN and HSE06 each relaxed its ends and its elastic band, unless a member's note says otherwise. The other hybrids are single points on HSE06's path, and the other functionals on r²SCAN's. Each member has its own lowest route, so the partner atoms can differ, as well as what the series changes. A route has a start and an end. Each is this route's own local minimum, with the reactants or the products side by side, and their lowest form can lie well under it. Against 10 measured activation energies of H₂'s reaction with dangling bonds and of the H's loss, with zero-point terms, HSE06 was 0.35 eV off on average (16% of their size). That missed our marks, but beat predicting no change between like cases. The others' mean misses were: HISS 0.36 eV (17%), r²SCAN 0.39 eV (18%). At the Si and Ge of a channel, its barriers counted from H₂ in the gas were on average 0.33 eV too low (21%), and its energies to free an H atom 0.48 eV too high (18%). Some of the measured barriers count from H₂ dissolved in the oxide, which could move that first error by 0.1 eV (6%) either way. Those are all in Si, SiGe, SiC or SiO₂, and no other material's, passivant's or step's energy was checked. On SiO₂ on strained Si₀.₇₅Ge₀.₂₅(001): The disorder of so small a cell leaves a built-in field of about 0.5 V/nm in the film, in HSE06, which shifts its levels with depth. The alloy's order has two planes of pure Si and two of half Ge in turn, which a trend with depth will follow. The three planes beside interface 2 have no Ge."}, {"for": ["+1"], "about": "Plane-wave PAW DFT, with waves that fade out about a cutoff of 510 eV and end at 561, the one k-point (¼, ¼, ¼) and 0.01 eV of Gaussian smearing. A learned potential proposed each route, and r²SCAN and HSE06 each relaxed its ends and its elastic band, unless a member's note says otherwise. The other hybrids are single points on HSE06's path, and the other functionals on r²SCAN's. Each member has its own lowest route, so the partner atoms can differ, as well as what the series changes. A route has a start and an end. Each is this route's own local minimum, with the reactants or the products side by side, and their lowest form can lie well under it. Against 10 measured activation energies of H₂'s reaction with dangling bonds and of the H's loss, with zero-point terms, HSE06 was 0.35 eV off on average (16% of their size). That missed our marks, but beat predicting no change between like cases. The others' mean misses were: HISS 0.36 eV (17%), r²SCAN 0.39 eV (18%). At the Si and Ge of a channel, its barriers counted from H₂ in the gas were on average 0.33 eV too low (21%), and its energies to free an H atom 0.48 eV too high (18%). Some of the measured barriers count from H₂ dissolved in the oxide, which could move that first error by 0.1 eV (6%) either way. Those are all in Si, SiGe, SiC or SiO₂, and no other material's, passivant's or step's energy was checked. On SiO₂ on strained Si₀.₇₅Ge₀.₂₅(001): The disorder of so small a cell leaves a built-in field of about 0.5 V/nm in the film, in HSE06, which shifts its levels with depth. The alloy's order has two planes of pure Si and two of half Ge in turn, which a trend with depth will follow. The three planes beside interface 2 have no Ge."}], "members": [{"member": "no added charge", "note": "It breaks Si7–H209. It forms O167–H209. In r²SCAN the end lies under 0.03 eV below the top, and so is hardly a minimum.", "HSE06": 0.09, "HISS": 0.14, "r²SCAN": 0.03, "RPBE": 0.04}, {"member": "+1", "note": "It breaks Si7–H209. It forms O175–H209.", "r²SCAN": 0.0}]}, {"quantity": "the top's height over the separated reactants, with the site neutral, any molecule in the gas and any carrier at the band edge of Si₀.₇₅Ge₀.₂₅, in eV", "methods_and_checks": [{"for": ["no added charge"], "about": "Plane-wave PAW DFT, with waves that fade out about a cutoff of 510 eV and end at 561, the one k-point (¼, ¼, ¼) and 0.01 eV of Gaussian smearing. A learned potential proposed each route, and r²SCAN and HSE06 each relaxed its ends and its elastic band, unless a member's note says otherwise. The other hybrids are single points on HSE06's path, and the other functionals on r²SCAN's. Each member has its own lowest route, so the partner atoms can differ, as well as what the series changes. A route has a start and an end. Each is this route's own local minimum, with the reactants or the products side by side, and their lowest form can lie well under it. Against 10 measured activation energies of H₂'s reaction with dangling bonds and of the H's loss, with zero-point terms, HSE06 was 0.35 eV off on average (16% of their size). That missed our marks, but beat predicting no change between like cases. The others' mean misses were: HISS 0.36 eV (17%), r²SCAN 0.39 eV (18%). At the Si and Ge of a channel, its barriers counted from H₂ in the gas were on average 0.33 eV too low (21%), and its energies to free an H atom 0.48 eV too high (18%). Some of the measured barriers count from H₂ dissolved in the oxide, which could move that first error by 0.1 eV (6%) either way. Those are all in Si, SiGe, SiC or SiO₂, and no other material's, passivant's or step's energy was checked. On SiO₂ on strained Si₀.₇₅Ge₀.₂₅(001): The disorder of so small a cell leaves a built-in field of about 0.5 V/nm in the film, in HSE06, which shifts its levels with depth. The alloy's order has two planes of pure Si and two of half Ge in turn, which a trend with depth will follow. The three planes beside interface 2 have no Ge."}, {"for": ["+1"], "about": "Plane-wave PAW DFT, with waves that fade out about a cutoff of 510 eV and end at 561, the one k-point (¼, ¼, ¼) and 0.01 eV of Gaussian smearing. A learned potential proposed each route, and r²SCAN and HSE06 each relaxed its ends and its elastic band, unless a member's note says otherwise. The other hybrids are single points on HSE06's path, and the other functionals on r²SCAN's. Each member has its own lowest route, so the partner atoms can differ, as well as what the series changes. A route has a start and an end. Each is this route's own local minimum, with the reactants or the products side by side, and their lowest form can lie well under it. Against 10 measured activation energies of H₂'s reaction with dangling bonds and of the H's loss, with zero-point terms, HSE06 was 0.35 eV off on average (16% of their size). That missed our marks, but beat predicting no change between like cases. The others' mean misses were: HISS 0.36 eV (17%), r²SCAN 0.39 eV (18%). At the Si and Ge of a channel, its barriers counted from H₂ in the gas were on average 0.33 eV too low (21%), and its energies to free an H atom 0.48 eV too high (18%). Some of the measured barriers count from H₂ dissolved in the oxide, which could move that first error by 0.1 eV (6%) either way. Those are all in Si, SiGe, SiC or SiO₂, and no other material's, passivant's or step's energy was checked. On SiO₂ on strained Si₀.₇₅Ge₀.₂₅(001): The disorder of so small a cell leaves a built-in field of about 0.5 V/nm in the film, in HSE06, which shifts its levels with depth. The alloy's order has two planes of pure Si and two of half Ge in turn, which a trend with depth will follow. The three planes beside interface 2 have no Ge."}], "members": [{"member": "no added charge", "note": "It breaks Si7–H209. It forms O167–H209. In r²SCAN the end lies under 0.03 eV below the top, and so is hardly a minimum.", "HSE06": 2.8, "HISS": 3.06, "r²SCAN": 2.78, "RPBE": 2.64}, {"member": "+1", "note": "It breaks Si7–H209. It forms O175–H209.", "r²SCAN": 2.42}]}]}